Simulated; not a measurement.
{"material": "amorphous Al₅₅Hf₄₅ oxynitride with 20% N", "family": "amorphous high-κ oxides", "design": {"base": "Al", "second": "Hf", "second_percent": 45, "third": null, "third_percent": 0, "fourth": null, "fourth_percent": 0, "nitrogen": 20}, "nominal_atomic_percent": {"Al": 21.42, "Hf": 17.52, "N": 12.21, "O": 48.85}, "method": "One cell of this glass, which learned potentials quenched from the melt and DFT then relaxed. One cell's values scatter about the glass's. Springs kept the hot anions from pairing. So fast a quench leaves more disorder than a real glass has, and the composition may really crystallise or unmix. VASP then calculated the cells in r²SCAN+rVV10 at one k-point, without spin. A cell counts as relaxed if no force is over 0.15 eV/Å. A learned potential proposes how the ions follow a strain or a field, and directions in which it slides are pinned. That can leave one cell's modulus a fifth too high. The moduli are Voigt's averages, an upper bound. Neighbours are counted within 1.32 times the cation's usual distance to its three nearest anions, and their means are over the cations. The mean bond length averages each kind of bond's median. The formation energy is from the elements' crystals and molecules, whose runs had their own cutoff and k-meshes, with no correction. The electrons' responses are plain r²SCAN's. The spectrum is of independent electrons on a finer mesh, with the empty bands raised by HSE06's shift. Tauc's line is fitted where α is 30,000 to 200,000 per cm, and no gap is given where it ends well below the cells' lowest transitions. The index is at 633 nm, from ε∞ in a finite field, with that spectrum's dispersion.", "check_against_measurements": {"summary": "Against measurements on dense films and bulk glasses of oxides and oxynitrides, this method's mean error, and its root-mean-square error in a change, were: density 1% low and 5% (45 cases); Young's modulus 18% low and 21% (29 cases); index 1% high and 3% (34 cases); dielectric constant κ 3% low and 37% (76 cases); Tauc gap 13% low and 23% (31 cases, and 1 with no value). Over amorphous materials of all sorts, they were 1% high and 2% for 50 bond lengths, and 1% high and 13% for 53 coordination numbers. No formation energy or thermal conductivity was compared.", "properties": {"density": {"bar": "met", "least_change_taken_as_resolved": "12%"}, "Young's modulus": {"bar": "missed, with an error in a change of 21% (23% among films), against a bar of 11% and 64% for predicting no change", "least_change_taken_as_resolved": "26%"}, "refractive index": {"bar": "missed, with an error in a change of 4.1% among films, against a bar of 3.5% and 19% for predicting no change", "least_change_taken_as_resolved": "7%"}, "dielectric constant κ": {"bar": "missed, with an error in a change of 37% (45% among films), against a bar of 15% and 90% for predicting no change", "least_change_taken_as_resolved": "57%"}, "Tauc gap": {"bar": "missed, with an error in a change of 23%, against a bar of 9% and 39% for predicting no change", "least_change_taken_as_resolved": "26%"}, "mean bond length": {"bar": "missed, with an error in a change of 2.7% among films, against a bar of 2% and 22% for predicting no change", "least_change_taken_as_resolved": "4%"}, "mean coordination number": {"bar": "missed, with an error in a change of 13% (15% among films), against a bar of 10% and 69% for predicting no change", "least_change_taken_as_resolved": "17%"}}}, "atoms_in_the_cell": {"Al": 22, "Hf": 18, "N": 12, "O": 51}, "density_g_per_cm3": 6.641, "youngs_modulus_gpa": 158.11, "mean_coordination": 5.225, "mean_bond_length_angstrom": 1.978, "formation_energy_ev_per_atom": -3.037, "bulk_modulus_gpa": 152.674, "shear_modulus_gpa": 59.556, "failures": [], "structure_from_the_learned_potential": {"cubic_cell_side_angstrom": 10.624, "positions_angstrom": {"Al": [[5.421, 4.142, 2.729], [6.779, 3.266, 7.565], [9.658, 0.182, 10.49], [2.489, 4.16, 3.593], [4.912, 8.371, 2.01], [3.42, 2.05, 1.844], [5.911, 0.487, 0.939], [2.215, 9.978, 8.365], [1.934, 4.629, 0.495], [7.126, 6.277, 6.871], [9.433, 7.877, 10.225], [4.865, 8.125, 7.519], [6.34, 8.539, 9.963], [0.759, 2.374, 0.171], [7.985, 9.416, 7.792], [7.213, 1.442, 9.529], [3.29, 9.367, 5.52], [3.87, 4.078, 7.626], [9.047, 10.244, 5.096], [5.244, 0.472, 7.218], [4.552, 3.032, 5.018], [3.412, 7.363, 10.15]], "Hf": [[9.699, 1.799, 7.581], [5.871, 5.458, 9.942], [1.795, 7.2, 2.879], [8.391, 3.722, 4.527], [0.897, 4.282, 6.177], [8.687, 1.466, 2.385], [7.29, 6.359, 2.009], [3.802, 1.945, 9.552], [3.662, 6.349, 5.455], [9.491, 8.767, 2.757], [6.563, 8.19, 4.792], [1.296, 6.683, 8.402], [5.872, 0.565, 3.995], [9.347, 4.658, 9.552], [1.898, 9.527, 0.599], [9.636, 6.765, 5.194], [2.073, 1.37, 6.378], [1.216, 0.593, 3.133]], "N": [[2.518, 2.909, 0.312], [0.307, 2.295, 6.039], [0.896, 9.15, 2.374], [3.538, 10.438, 7.191], [2.153, 8.366, 9.237], [10.176, 6.497, 9.353], [5.066, 7.338, 9.231], [5.546, 6.933, 6.261], [3.267, 8.033, 1.242], [7.515, 9.916, 4.169], [4.791, 2.441, 3.175], [5.787, 1.782, 8.405]], "O": [[0.885, 0.213, 7.555], [5.916, 10.189, 10.13], [5.241, 3.9, 6.498], [5.167, 1.433, 5.684], [2.573, 0.338, 9.82], [5.386, 5.14, 1.258], [2.971, 7.928, 4.304], [2.26, 0.042, 4.782], [8.408, 0.184, 9.126], [0.064, 1.176, 1.291], [7.744, 5.34, 0.166], [4.288, 4.773, 4.025], [5.397, 10.096, 2.257], [8.083, 7.857, 6.592], [8.145, 2.883, 8.932], [4.761, 1.732, 0.658], [7.051, 4.666, 3.2], [8.768, 10.172, 1.383], [6.161, 9.516, 7.477], [3.236, 7.955, 6.726], [2.761, 5.355, 7.135], [8.056, 2.812, 6.387], [8.097, 7.295, 3.664], [10.45, 1.601, 9.533], [7.4, 1.949, 3.847], [2.486, 5.824, 9.948], [10.441, 4.043, 7.939], [2.837, 2.666, 7.862], [2.776, 3.178, 5.335], [7.95, 8.295, 9.262], [2.21, 5.257, 2.108], [4.629, 4.117, 9.211], [7.997, 5.502, 5.601], [5.582, 7.307, 3.253], [6.234, 7.766, 0.914], [10.548, 6.883, 3.329], [7.342, 1.572, 0.723], [1.938, 5.522, 4.597], [4.963, 9.522, 4.901], [9.974, 8.779, 4.873], [1.975, 2.551, 2.959], [10.15, 4.702, 4.852], [0.397, 6.478, 6.612], [7.072, 5.1, 8.198], [10.546, 9.305, 10.289], [2.741, 0.366, 1.818], [9.898, 0.479, 3.78], [0.178, 4.091, 0.215], [8.798, 0.036, 6.745], [9.384, 3.194, 2.822], [8.922, 7.46, 1.247]]}}, "structure_relaxed_by_dft": {"cubic_cell_side_angstrom": 10.62, "positions_angstrom": {"Al": [[5.433, 4.141, 2.736], [6.77, 3.254, 7.561], [9.653, 0.177, 10.478], [2.488, 4.176, 3.577], [4.908, 8.362, 2.027], [3.423, 2.046, 1.847], [5.905, 0.484, 0.942], [2.178, 9.996, 8.366], [1.932, 4.634, 0.492], [7.132, 6.253, 6.868], [9.429, 7.87, 10.216], [4.873, 8.097, 7.524], [6.342, 8.527, 9.977], [0.766, 2.372, 0.178], [7.97, 9.407, 7.785], [7.209, 1.427, 9.519], [3.292, 9.374, 5.521], [3.866, 4.08, 7.619], [9.046, 10.247, 5.093], [5.224, 0.47, 7.217], [4.551, 3.034, 5.013], [3.408, 7.358, 10.148]], "Hf": [[9.705, 1.79, 7.574], [5.873, 5.445, 9.938], [1.794, 7.211, 2.885], [8.408, 3.712, 4.529], [0.898, 4.292, 6.169], [8.698, 1.48, 2.362], [7.3, 6.35, 2.005], [3.798, 1.951, 9.546], [3.657, 6.36, 5.451], [9.475, 8.771, 2.764], [6.569, 8.166, 4.799], [1.307, 6.696, 8.392], [5.881, 0.555, 4.003], [9.352, 4.644, 9.547], [1.901, 9.531, 0.603], [9.636, 6.766, 5.182], [2.077, 1.377, 6.364], [1.21, 0.6, 3.135]], "N": [[2.53, 2.915, 0.323], [0.298, 2.298, 5.999], [0.892, 9.153, 2.376], [3.505, 10.465, 7.191], [2.162, 8.377, 9.235], [10.18, 6.486, 9.344], [5.068, 7.327, 9.238], [5.541, 6.903, 6.264], [3.264, 8.027, 1.243], [7.523, 9.885, 4.162], [4.805, 2.429, 3.177], [5.779, 1.78, 8.399]], "O": [[0.852, 0.244, 7.557], [5.921, 10.181, 10.129], [5.239, 3.885, 6.498], [5.148, 1.429, 5.682], [2.544, 0.362, 9.815], [5.394, 5.126, 1.259], [2.969, 7.948, 4.308], [2.262, 0.044, 4.774], [8.404, 0.174, 9.116], [0.073, 1.177, 1.301], [7.753, 5.332, 0.159], [4.289, 4.765, 4.025], [5.397, 10.094, 2.267], [8.068, 7.844, 6.59], [8.131, 2.877, 8.925], [4.751, 1.718, 0.654], [7.063, 4.655, 3.209], [8.771, 10.18, 1.374], [6.138, 9.504, 7.476], [3.244, 7.965, 6.729], [2.76, 5.361, 7.133], [8.047, 2.802, 6.381], [8.096, 7.277, 3.663], [10.421, 1.617, 9.549], [7.421, 1.93, 3.846], [2.475, 5.825, 9.935], [10.432, 4.033, 7.921], [2.822, 2.678, 7.863], [2.773, 3.19, 5.344], [7.942, 8.286, 9.259], [2.208, 5.27, 2.101], [4.62, 4.11, 9.21], [8.002, 5.484, 5.601], [5.57, 7.292, 3.268], [6.235, 7.766, 0.933], [10.537, 6.896, 3.318], [7.334, 1.577, 0.722], [1.946, 5.541, 4.582], [4.973, 9.516, 4.917], [9.973, 8.782, 4.879], [1.999, 2.558, 2.967], [10.157, 4.719, 4.837], [0.407, 6.492, 6.601], [7.061, 5.083, 8.197], [10.544, 9.296, 10.276], [2.738, 0.369, 1.821], [9.887, 0.469, 3.766], [0.192, 4.09, 0.208], [8.777, 0.035, 6.739], [9.415, 3.199, 2.82], [8.917, 7.464, 1.243]]}}, "run_times": ["melt and quench on the learned potential PET-MAD-S 1.6 (with VASP's single points, to correct its pressure), 6 runs (98 to 103 atoms): 3,057 to 12,203 s each on 4 vCPUs (AMD EPYC, Intel Xeon).", "r²SCAN+rVV10 relaxation in VASP, 6 runs (98 to 103 atoms): 220 to 1,729 s each on 16 vCPUs (AMD EPYC, Intel Xeon).", "r²SCAN response to a field in VASP, 4 runs (98 to 100 atoms): 705 to 1,611 s each on 16 vCPUs (AMD EPYC, Intel Xeon).", "r²SCAN+rVV10 force constants in VASP, 4 runs (98 to 100 atoms): 471 to 1,119 s each on 16 vCPUs (AMD EPYC).", "r²SCAN+rVV10 elastic constants in VASP, 6 runs (98 to 103 atoms): 749 to 2,364 s each on 16 vCPUs (AMD EPYC, Intel Xeon).", "HSE06 levels in VASP, 4 runs (98 to 100 atoms): 196 to 283 s each on 16 vCPUs (AMD EPYC, Intel Xeon).", "r²SCAN optical spectrum in VASP, 4 runs (98 to 100 atoms): 471 to 690 s each on 16 vCPUs (AMD EPYC, Intel Xeon)."]}